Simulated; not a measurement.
{"formula": "C21H14F2O2", "space_group": "P-1", "property": "orbital make-up of the electronic states", "method": {"name": "r²SCAN+rVV10, with Löwdin's projections of the states", "program": "our DFT code", "known_error": "In our tests on 61 crystals, our DFT code and VASP agreed within 0.05 eV on a centre and 1 point on a share nine times in ten, but another choice of orbitals often changes a share by 10 to 60% of itself, and typically moves a centre by 0.1 eV, or by 0.3 for an early metal's d and 0.7 for a metal's p."}, "notes": ["Our DFT code projects the states on free atoms' orbitals, made orthogonal by Löwdin's method, and our own script averages over energy, so counts and shares are approximate.", "A shell's centre is the mean energy of the middle 80% of its filled states, over all its element's atoms, and its marks are the means around their 10% and 90% points. Its count includes its share of the bonds, so a formally empty shell has one too.", "What a shell has below the lowest energy that is counted, as in the 2s bands of N, O and F, is left out, so its count can be short.", "Energies are from the valence-band top, and states are counted down to −12 eV. A shell may have gaps between its marks, so its centre is a mean and needn't be a level. Weight in a distant band can pull a mark far out, and the centre too.", "The shares of the highest filled and the lowest empty state are means over any states that are degenerate with them. Those within 0.3 eV can differ, since a flatter band nearby can outweigh that state.", "The rest of the states lies in shells that aren't named, such as most elements' outer s, or in no orbital, as between the atoms.", "The remaining notes are on the crystal's structure and ground state.", "In a crystal of molecules, the gap in r²SCAN+rVV10 was typically 35 to 45% narrower than by G₀W₀ in our tests."], "structure": {"cell": {"a": 7.828, "b": 9.775, "c": 10.845, "alpha": 99.67, "beta": 99.16, "gamma": 107.73}, "sites": [["C", "2i", 0.0042, -0.0007, 0.2425], ["C", "2i", 0.0179, 0.4467, 0.3309], ["C", "2i", 0.0003, 0.659, 0.5972], ["C", "2i", 0.056, 0.8653, 0.9176], ["C", "2i", 0.0597, 0.1192, 0.1854], ["C", "2i", 0.0777, 0.8773, 0.4253], ["C", "2i", 0.1347, 0.9932, 0.3547], ["C", "2i", 0.139, 0.5455, 0.7426], ["C", "2i", 0.1712, 0.1069, 0.8077], ["C", "2i", 0.1741, 0.7567, 0.5979], ["C", "2i", 0.2023, 0.8647, 0.52], ["C", "2i", 0.2279, 0.9732, 0.9644], ["C", "2i", 0.2883, 0.094, 0.9119], ["C", "2i", 0.298, 0.6188, 0.1177], ["C", "2i", 0.3135, 0.6427, 0.7475], ["C", "2i", 0.3301, 0.7483, 0.6757], ["C", "2i", 0.3561, 0.4977, 0.0989], ["C", "2i", 0.359, 0.7215, 0.235], ["C", "2i", 0.4663, 0.4217, 0.6817], ["C", "2i", 0.4748, 0.6998, 0.3354], ["C", "2i", 0.4772, 0.4801, 0.1989], ["H", "2i", 0.0136, 0.7737, 0.963], ["H", "2i", 0.0634, 0.1973, 0.6006], ["H", "2i", 0.1223, 0.3327, 0.4587], ["H", "2i", 0.1509, 0.523, 0.3302], ["H", "2i", 0.1962, 0.2001, 0.2236], ["H", "2i", 0.2189, 0.2013, 0.7667], ["H", "2i", 0.2062, 0.6337, 0.039], ["H", "2i", 0.3422, 0.9418, 0.5384], ["H", "2i", 0.3131, 0.4186, 0.0075], ["H", "2i", 0.3163, 0.8174, 0.248], ["H", "2i", 0.3773, 0.4397, 0.6034], ["H", "2i", 0.4233, 0.1755, 0.9525], ["H", "2i", 0.4666, 0.8225, 0.6788], ["H", "2i", 0.4773, 0.2222, 0.5721], ["O", "2i", 0.2911, 0.0862, 0.3882], ["O", "2i", 0.4672, 0.6404, 0.8275], ["F", "2i", 0.1239, 0.4425, 0.8124], ["F", "2i", 0.3399, 0.9611, 0.0666]], "relaxed_in": "r²SCAN+rVV10", "starting_structure": "a measured one from the Crystallography Open Database"}, "values": {"filled_shells": {"C 2p": {"electrons_per_atom": 2.8, "centre_eV": -4.87, "lower_mark_eV": -9.7, "upper_mark_eV": -0.9}, "H 1s": {"electrons_per_atom": 0.7, "centre_eV": -5.83, "lower_mark_eV": -9.8, "upper_mark_eV": -3.1}, "O 2p": {"electrons_per_atom": 4.5, "centre_eV": -3.94, "lower_mark_eV": -8.6, "upper_mark_eV": -0.5}, "F 2p": {"electrons_per_atom": 5.3, "centre_eV": -6.15, "lower_mark_eV": -9.3, "upper_mark_eV": -3.3}}, "shares_within_0.3_eV_of_the_valence_band_top_percent": {"C 2p": 81, "O 2p": 15, "F 2p": 2, "the rest": 1}, "shares_within_0.3_eV_of_the_conduction_band_bottom_percent": {"C 2p": 81, "O 2p": 14, "F 2p": 2, "the rest": 3}, "shares_of_the_highest_filled_state_percent": {"C 2p": 84, "O 2p": 11, "F 2p": 4, "the rest": 1}, "shares_of_the_lowest_empty_state_percent": {"C 2p": 80, "O 2p": 14, "F 2p": 2, "the rest": 3}}, "ground_state": {"method": "r²SCAN+rVV10", "program": "our DFT code", "energy_above_hull_meV_per_atom": 255, "magnetic_order": "none"}, "notes_on_the_results": {"notes": ["The remaining notes are on the crystal's structure and ground state.", "Its volume ends 8% smaller than in the measured structure from which it began. The calculation leaves out thermal and zero-point expansion."]}, "run_times": {"this_property": ["Our DFT code, r²SCAN+rVV10 single point with density of states (78 atoms, 36 k-points, 288-point k-mesh for the density of states): 3.4 min on 16 vCPUs (AMD EPYC)."]}}